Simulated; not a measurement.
{"formula": "Ca3Bi2O", "space_group": "Cmcm", "property": "surface energy and work function", "of": {"face": "(0 1 0)", "termination": "Ca, with Bi at 0.52 Å beneath it as cut"}, "method": {"name": "r²SCAN+rVV10 on a slab", "program": "dft", "known_error": "In our r²SCAN tests, work functions were 0.2 eV too low on average and up to 0.7 (37 faces of 16 crystals), and five elements' mean surface energies within 21% of measurement; compounds' are untested."}, "notes": ["The surface stress is rough: in our test on one face of a metal, it went from 0.8 to 1.9 N/m with the mesh and the thickness.", "The cut breaks 15.4 Ca–Bi (3.35 Å) bonds per nm², for the two new faces together.", "The slab is bare and stoichiometric. A learned potential (PET-OMat) chose its cut and starting positions, from which r²SCAN+rVV10 relaxed it. A reconstruction may have been missed, and no other thickness was tried.", "The values leave out spin–orbit coupling."], "values": {"surface_energy_J_per_m2": 0.8, "work_function_eV": 2.84, "tensile_surface_stress_averaged_over_directions_N_per_m": 0.2, "outer_atoms_move_out_from_slab_middle_A": {"Ca": -0.19}}, "structure": {"cell": {"a": 3.694, "b": 24.343, "c": 7.025}, "sites": [["Ca", "4c", 0, 0.2033, 0.25], ["Ca", "8f", 0, 0.4039, 0.5041], ["Bi", "4c", 0, 0.0016, 0.25], ["Bi", "4c", 0, 0.818, 0.25], ["O", "4c", 0, 0.6498, 0.25]], "relaxed_in": "r²SCAN+rVV10", "starting_structure": "a calculated one from the Alexandria database", "slab": {"atoms": 12, "thickness_A": 12.2, "surface_cell": {"a": 3.69, "b": 7.02, "gamma": 90.0}}}, "ground_state": {"method": "r²SCAN+rVV10", "program": "dft", "energy_above_hull_meV_per_atom": 38, "magnetic_order": "none"}, "run_times": {"this_property": ["The learned potential PET-OMat, first guess at the structure, which DFT may not use (12 atoms): 10 s on 4 vCPUs (AMD EPYC).", "The learned potential PET-OMat, screening and relaxations of candidate slabs, 3 runs (at most 112 atoms): from 23 s (1 face) to 4.1 min (14 faces) on 16 vCPUs, summing to 5.6 min.", "r²SCAN+rVV10 relaxation in a fixed cell, 2 runs (cell with vacuum): 15 s (12 atoms, 60 k-points, 4 steps) and 2.3 min (48 atoms, 18 k-points, 6 steps) on 16 vCPUs.", "r²SCAN+rVV10 single point, 2 runs (cell with vacuum): 11 s (12 atoms, 120 k-points) and 57 s (48 atoms, 32 k-points) on 16 vCPUs (AMD EPYC).", "r²SCAN+rVV10 single point, 4 runs: from 1.8 min (12 atoms, 720 k-points) to 3.5 min (12 atoms, 736 k-points) on 4 vCPUs (Intel Xeon), summing to 10 min.", "r²SCAN+rVV10 relaxation in a fixed cell (24 atoms, 30 k-points, cell with vacuum, 7 steps): 61 s on 16 vCPUs (AMD EPYC).", "Together these used 3.4 vCPU-hours.", "These runs were for 3 cuts of its faces together."]}}